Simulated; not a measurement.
{"formula": "CsNbB2O6", "space_group": "Pmn2_1", "property": "the band gap in LAK, TASK, mTASK or HLE17, semilocal stand-ins for a hybrid", "method": {"name": "a meta-GGA made for gaps, starting from the crystal as relaxed in r²SCAN", "program": "VASP 6.6.1", "settings": {"functional": "LAK"}, "run_in": "LAK", "in_general": "Each meta-GGA is self-consistent on the ground state's structure and magnetic order, without spin–orbit coupling. Against measured gaps, our mean signed errors for s–p semiconductors and for insulators over 4.5 eV were: TASK +0.1 and −0.5 eV, mTASK +0.4 and +0.5, LAK −0.2 and −2.4, HLE17 −0.3 and −1.7, and r²SCAN −0.6 and −2.5. All were low for oxides with empty d shells, and TASK averaged −0.7 in oxides and fluorides. VASP gives the levels, and our own scripts find the band edges. Any check in GPAW calls Libxc through a wrapper of our own for LAK and HLE17, and makes some of its PAW files afresh."}, "values": {"band_gap_in_LAK_in_eV": 3.93, "excess_of_the_least_direct_gap_over_the_band_gap_in_LAK_in_eV": 0.2}, "structure": {"cell": {"a": 7.579, "b": 3.996, "c": 9.766}, "sites": [["Cs", "2a", 0, 0.0305, 0], ["Nb", "2a", 0, 0.3859, 0.3897], ["B", "4b", 0.1632, 0.5111, 0.678], ["O", "2a", 0, 0.5346, 0.7439], ["O", "2a", 0, 0.937, 0.3889], ["O", "4b", 0.1765, 0.4408, 0.5429], ["O", "4b", 0.191, 0.4346, 0.2551]], "relaxed_in": "r²SCAN", "starting_structure": "a measured one from the Crystallography Open Database"}, "notes_on_the_results": {"notes": ["Band gap in LAK, by VASP, on the structure that r²SCAN gave: 3.93 eV, indirect, from the zone-boundary point k = (0, 0.5, 0) to Γ. The least direct gap is 4.13 eV, at Γ. Here k is in the reciprocal axes of the conventional cell.", "Band gap in r²SCAN itself, by our DFT code in the ground state: 3.81 eV, indirect, from the zone-boundary point k = (0, 0.5, 0) to Γ."]}, "run_times": {"this_calculation": ["VASP, LAK ground state and band-edge search (20 atoms, 36 k-points): 7.1 min on 16 vCPUs (AMD EPYC)."]}}